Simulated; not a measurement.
{"formula": "SiO2", "space_group": "Pmmn", "property": "effective masses", "method": {"name": "r²SCAN without spin–orbit coupling or phonons, as the bare bands' conductivity masses, averaged over each edge's carriers at 300 K", "program": "The DFT code and BoltzTraP2 26.3.1", "known_error": "In our tests against HSE06 with spin–orbit coupling, r²SCAN's mean masses were 8% off for the electrons of 12 semiconductors and 13% off for the holes of nine, which were mostly too light."}, "notes": ["A carrier's mass is the harmonic mean over directions.", "The distance to the next band is the least at one k-point, among the states within 0.1 eV of the edge.", "Values are capped at 50 mₑ. A heavier mass is only rough, and the interpolation's noise can make it far too light.", "The remaining notes are on the crystal's structure and ground state.", "The gap in r²SCAN is typically 20 to 30% too narrow, by our tests."], "caution": "The crystal's structure or ground state is in some doubt; see the notes after the results.", "structure": {"origin_choice": 2, "cell": {"a": 5.235, "b": 21.942, "c": 11.331}, "sites": [["Si", "2a", 0.25, 0.25, 0.3032], ["Si", "2b", 0.25, 0.75, 0.5331], ["Si", "4e", 0.25, 0.0421, 0.9899], ["Si", "4e", 0.25, 0.0773, 0.7242], ["Si", "4e", 0.25, 0.1173, 0.2262], ["Si", "4e", 0.25, 0.5633, 0.6485], ["Si", "4e", 0.25, 0.6221, 0.4011], ["O", "4c", 0, 0, 0], ["O", "4e", 0.25, 0.0084, 0.6753], ["O", "4e", 0.25, 0.0777, 0.8661], ["O", "4e", 0.25, 0.0918, 0.0937], ["O", "4e", 0.25, 0.1906, 0.2198], ["O", "4e", 0.25, 0.5729, 0.5075], ["O", "4e", 0.25, 0.6904, 0.451], ["O", "4f", 0.0003, 0.25, 0.3854], ["O", "8g", 0.0002, 0.0944, 0.2959], ["O", "8g", 0.0001, 0.6124, 0.3212]], "relaxed_in": "r²SCAN", "starting_structure": "a calculated one from the Materials Project"}, "values": {"electron_mass_mₑ": 0.63, "electron_masses_by_direction_mₑ": {"along a": 0.59, "along c": 0.65, "along b": 0.67}, "electron_density_of_states_mass_mₑ": 0.63, "effective_density_of_conduction_states_at_300_K_per_cm3": 1.3e+19, "conduction_bottom_at": "Γ", "distance_to_the_next_conduction_band_eV": 0.05, "hole_mass_mₑ": 2.9, "hole_masses_by_direction_mₑ": {"along a": 1.0, "along b": 34, "along c": "over 50"}, "hole_density_of_states_mass_mₑ": 5.3, "effective_density_of_valence_states_at_300_K_per_cm3": 3e+20, "valence_top_at": "Γ", "distance_to_the_next_valence_band_eV": 0.0}, "measured": ["Measured on SiO2 (amorphous): electron mass 0.5 m_e (film, tunnelling effective mass, thermally grown thin oxide, Fowler-Nordheim tunnelling)."], "ground_state": {"method": "r²SCAN", "program": "dft", "energy_above_hull_meV_per_atom": 20, "magnetic_order": "none"}, "notes_on_the_results": {"notes": ["Holes, whose edge lies at Γ: 1.03 mₑ along a, 34.4 along b and 56 along c, with a harmonic mean of 2.95. Their density-of-states mass, with all bands and valleys, is 5.26 mₑ. At the edge's own wavevector, the next band lies 0.02 eV lower. Among the states within 0.1 eV of the edge, that vertical distance falls to zero.", "The remaining notes are on the crystal's structure and ground state.", "The crystal lies 20 meV per atom above another structure of this formula, a measured one (COD 9005017) in space group P3_221."]}, "run_times": {"this_property": ["r²SCAN single point with band energies, 6 runs (72 atoms, 8 k-points): from 34 s (bands at 16 k-points) to 5.4 min (bands at 320 k-points) on 16 vCPUs (Intel Xeon), summing to 17 min.", "BoltzTraP2, band interpolation and Boltzmann transport (72 atoms, 18 bands, 263 irreducible k-points): 7 s on 4 vCPUs (AMD EPYC).", "Together these used 4.6 vCPU-hours."]}}